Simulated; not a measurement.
{"formula": "PuAm6O12", "space_group": "R-3", "property": "relaxed structure and formation energy", "method": {"name": "r²SCAN+U (U = 1 eV on Pu)", "program": "dft", "known_error": "On 18 oxides and halides of Np and Pu in our tests, each left out of the fit of its elements' energies, it missed measured formation enthalpies by 0.04 eV per atom on average, but, partly against estimated enthalpies, it put some halides 0.05 to 0.27 too low."}, "notes": ["DFT took every step of the relaxation. No distortion of lower symmetry was looked for, except any that an order of spins or orbitals brings, so the crystal may be unstable against one.", "The values with spin–orbit coupling rest on a further run, with no atom moved and the spins started along c. All the others leave it out.", "The hull is built from a list of measured and predicted phases of these elements, in the same method. Most of those were relaxed by a learned potential and then loosely by DFT, which in a few left the potential's cell as it was.", "The energies of the metals with a U, and of O₂, F₂ and Cl₂, each have a shift that is fitted to measured formation enthalpies.", "The density takes Pu's mass number as 244.", "The density takes Am's mass number as 243.", "The states at the Fermi level are averaged over about 0.1 eV.", "A label such as O1 counts that element's sites, in the structure's order.", "The formation energy is relative to Pu's fitted energy, distorted double hcp Am (antiferromagnetic in r²SCAN, unlike the real metal) and O₂'s fitted energy.", "Our list of phases has no other structure of this formula, so none was compared.", "Nearly all the compounds of Am from which the hull is built are copies of like elements' compounds, so a missing competing phase is likelier than usual.", "A partly filled 5f shell has several states in r²SCAN, and a calculation can end in one that is up to 0.1 eV per atom above the lowest, with another gap and another ranking of the magnetic orders. In our tests against measurement, r²SCAN bound trivalent americium too weakly, by about 0.8 eV for each Am atom, and tetravalent by 0.4. So it can make americium divalent where it really isn't.", "The moments on plutonium and americium are the spins alone, without the orbital moment, which opposes the spin and is usually as large or larger. The real moments on plutonium and americium, and their order, may be quite different, or they may vanish.", "The formation energy isn't corrected for spin–orbit coupling.", "r²SCAN+U can choose the wrong magnetic order, or give one to a crystal that really has none."], "caution": "Some of these results are doubtful; see the notes after them.", "values": {"formation_energy_eV_per_atom": -3.349, "energy_above_hull_meV_per_atom": 1, "band_gap_eV": 0.0, "states_at_fermi_level_per_eV_per_atom": 0.49, "unenhanced_sommerfeld_coefficient_mJ_per_K2_per_mol_of_atoms": 1.17, "density_g_per_cm3": 11.04, "volume_Å3_per_atom": 15.0, "magnetic_order": "ferrimagnetic", "kind_of_order_is_decided_in_this_method": true, "net_moment_μB_per_formula_unit": 30.0, "band_gap_with_spin_orbit_eV": 0.0, "states_at_fermi_level_with_spin_orbit_per_eV_per_atom": 0.61, "dimensions_of_bonding": 3, "is_polar": false, "nearest_neighbours_Å": {"Pu–O": 2.23, "Am–O": 2.27}, "neighbours": {"Pu": "6 O at 2.23 Å [PuO₆ octahedron, angles 79 to 101°]", "Am": "7 O at 2.27 to 2.57 Å", "O1": "4 Am at 2.27 to 2.44 Å", "O2": "1 Pu at 2.23 Å and 3 Am (1 at 2.32, 1 at 2.34 and 1 at 2.57 Å)"}, "shortest_distances_of_other_pairs_Å": {"Am–Am": 3.71, "Pu–Am": 3.73}, "lowest_mixture_of_other_formulas": [{"formula": "Am7O12", "space_group": "R-3", "share_of_atoms": 0.667, "formation_energy_eV_per_atom": -3.3, "structure_is_by_analogy": true}, {"formula": "Am2O3", "space_group": "Ia-3", "share_of_atoms": 0.175, "formation_energy_eV_per_atom": -3.304}, {"formula": "PuO2", "space_group": "Fm-3m", "share_of_atoms": 0.158, "formation_energy_eV_per_atom": -3.613, "structure_is_from": "the Materials Project"}], "energy_above_that_mixture_meV_per_atom": 1}, "structure": {"cell": {"a": 10.189, "c": 9.508}, "sites": [["Pu", "3a", 0, 0, 0], ["Am", "18f", 0.0463, 0.2547, 0.6543], ["O", "18f", 0.0334, 0.223, 0.3997], ["O", "18f", 0.0406, 0.2125, 0.8943]], "relaxed_in": "r²SCAN+U (U = 1 eV on Pu)", "before_relaxation": {"source": "a guess, made by putting other elements into another crystal's structure, with its cell estimated from like compounds, by learned potentials and a fit to DFT's volumes", "space_group": "R-3", "cell": {"a": 10.133, "c": 9.643}, "sites": [["Pu", "3a", 0, 0, 0], ["Am", "18f", 0.0414, 0.2536, 0.6424], ["O", "18f", 0.0337, 0.2233, 0.4008], ["O", "18f", 0.0392, 0.1925, 0.8898]]}}, "notes_on_the_results": {"notes": ["Through its 6 O, Pu shares edges with 6 Am, and corners with 6 Am. Through its 7 O, Am shares edges with 1 Pu and 8 Am, and corners with 1 Pu and 2 Am.", "The relaxed crystal is itself among the listed phases, one built by analogy with a form of Sm₆PuO₁₂.", "Plutonium and americium have no stable isotopes, so this crystal is radioactive.", "Against the structure on which the magnetic orders were first compared, the lowest one's relaxation strains the crystal by up to 1.0% and shifts atoms by up to 0.07 Å.", "Occupations of the f shells' natural orbitals, out of 1 for each spin, with U = 1 eV on Pu: Pu, majority 0.99 × 4, 0.19, 0.11 × 2 and minority 0.15, 0.11 × 2, 0.05, 0.04 × 2, 0.01. These 5f orbitals are found without spin–orbit coupling, which would mix them, so the real states are combinations of them.", "The electrons with a U may settle in several states, and this is the lowest that a search found in this cell.", "r²SCAN puts the filled 5f levels of americium too high and the empty ones too low, which can close a gap, and then makes its magnetic order unreliable. Such salts are usually insulators, so the real crystal may well have a gap."]}, "run_times": {"relaxation_and_ground_state": ["r²SCAN+U single point, 4 runs (19 atoms, spin-polarised): from 57 s (3×3×3 k-mesh, light settings) to 4.9 min (54 k-points) on 4 vCPUs (Intel Xeon), summing to 10 min.", "r²SCAN+U single point, 23 runs (spin-polarised): from 27 s (38 atoms, 4×4×4 k-mesh, light settings) to 8.1 min (19 atoms, 5×5×5 k-mesh, light settings) on 16 vCPUs, summing to 86 min.", "r²SCAN+U search for the lowest filling of the orbitals, 2 runs (19 atoms, 3×3×3 k-mesh, spin-polarised, light settings): 82 s to 14 min each on 4 vCPUs (Intel Xeon).", "r²SCAN+U relaxation, 2 runs (19 atoms, spin-polarised, 8 steps): 4.3 min (160 k-points) and 7.2 min (162 k-points) on 16 vCPUs (Intel Xeon).", "r²SCAN+U relaxation, 3 runs (spin-polarised, 9 steps): from 58 min (19 atoms, 160 k-points) to 2.8 h (38 atoms, 80 k-points) on 32 vCPUs (Intel Xeon), summing to 4.8 h.", "r²SCAN+U relaxation, with its SCF unconverged, 3 runs (spin-polarised): from 11 min (19 atoms, 160 k-points) to 16 min (38 atoms, 80 k-points) on 16 vCPUs (Intel Xeon), summing to 41 min.", "r²SCAN+U single point with band energies, 2 runs (19 atoms, 325 k-points, spin-polarised): 2.0 min (bands at 31 k-points) and 5.0 min (bands at 138 k-points) on 16 vCPUs (Intel Xeon).", "r²SCAN+U single point with density of states (19 atoms, 81 k-points, 648-point k-mesh for the density of states, spin-polarised): 59 s on 16 vCPUs (Intel Xeon).", "r²SCAN+U+SOC single point with density of states (19 atoms, 81 k-points, 648-point k-mesh for the density of states): 16 min on 16 vCPUs (Intel Xeon).", "Together these used 199 vCPU-hours."]}}